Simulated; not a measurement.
{"material": "Pm-3m Cu₃Au(111) on P6₃/mmc Pt₂Si₃(0001)", "family": "joints between two conductors", "design": {"substrate": "Pt2Si3", "film": "Cu3Au", "fit": 1}, "method": "One abrupt interface between two stoichiometric slabs in vacuum, at 0 K, with the film strained to the substrate. Indices are on the axes of each space group's standard setting. Each crystal was relaxed beforehand in r²SCAN+rVV10 in VASP. The learned potential PET-MAD ranked its faces and endings, and with D3 chose the arrangement, and but for magnetic metals and some other magnets set the film's thinning and inner displacements and each slab's far face, which DFT holds as they are. r²SCAN+rVV10 in our DFT code (PAW, 480 eV, dipole correction) relaxed up to 6 Å on each side of the interface, and the same atoms of each slab alone, for up to three pairs of endings. The values are those of the pair with the highest work of separation less the cost of its two cuts, which is the potential's less what the bare slabs gain in DFT.", "check_against_measurements": {"summary": "The works were compared with published values for 30 pairs. The 6 pairs of solid elements, whose values rest on estimated surface energies, were 0.27 J/m² off (root mean square), but the 24 of a metal on a carbide, nitride or boride, mostly measured as liquid drops and then raised by 28% (the median by which the solid metals' calculated surface energies exceed their liquids' measured surface tensions), were 1.3 J/m² too high on average, and their differences hardly beat predicting none (1.15 against 1.26 J/m²). The work functions of 41 faces, nearly all of elements, were 0.31 eV off, and 0.11 eV too low on average. Works between other compounds, and the distance, are unchecked. About a fifth of the library was added after this comparison: most of its magnets, ordered alloys and semimetals, every crystal of over 24 atoms, and those with Pr, Nd or a noble gas.", "properties": {"work of separation": {"bar": "missed, with an error in a change of 1.18 J/m², against a bar of 0.45 and 1.44 for predicting no change", "least_change_taken_as_resolved": "1.45 J/m²"}, "contact potential": {"bar": "missed, with an error in a change of 0.41 eV, against a bar of 0.30 and 0.82 for predicting no change", "least_change_taken_as_resolved": "0.45 eV"}}}, "warnings": ["Nothing tests how far the two crystals would react in time, or whether this interface could be grown. Other faces, endings or oxygen contents can give very different values."], "substrate": {"formula": "Pt2Si3", "space_group": "P6_3/mmc", "lattice_lengths_A": [3.903, 3.903, 12.003], "face": "(0001)", "cells_in_the_ending": 1, "outer_planes_before_relaxing": "Si, Pt at 0.9 Å, Si at 2.2 Å", "on_the_relaxed_bare_face": "each element's outermost atom lies at a depth of 0.0 Å for Si and 0.7 Å for Pt", "bare_work_function_eV": 4.37}, "film": {"formula": "Cu3Au", "space_group": "Pm-3m", "lattice_lengths_A": [3.726, 3.726, 3.726], "face": "(111)", "cells_in_the_ending": 1, "outer_planes_before_relaxing": "Cu₃Au, Cu₃Au at 2.2 Å", "on_the_relaxed_bare_face": "each element's outermost atom lies at a depth of 0.0 Å for Au and 0.1 Å for Cu", "note": "The lattice lengths are the unstrained crystal's, and the bare levels the strained film's.", "bare_work_function_eV": 5.06}, "fit": "4 cells of Cu₃Au(111) on 7 of Pt₂Si₃(0001), with [01-1] along [5-4-10], in 92.3 Å² and 166 atoms; the film is strained by −2.0% and −2.0% in the plane and +1.6% along its normal", "values": {"work_of_separation_J_per_m2": 2.5, "shortest_distance_across_A": 2.27, "contact_potential_eV": 0.69}, "standard_errors": {"work_of_separation_J_per_m2": 0.06, "contact_potential_eV": 0.1, "shortest_distance_across_A": 0.12}, "definitions": {"work_of_separation_J_per_m2": "The energy to part the interface into two relaxed slabs, with the film still strained.", "shortest_distance_across_A": "The shortest distance between an atom of the substrate and one of the film.", "contact_potential_eV": "The film's work function less the substrate's, on the bare faces that join.", "standard_errors": "Rough allowances for tied endings, a field in a slab, charge in r²SCAN's bands or a semimetal's gap on the k-mesh. They aren't statistical, and leave out the method's own error."}, "search": ["the learned potential PET-MAD, with D3's dispersion, relaxed 48 placings of 3 pairs of endings, and has a work of separation of 2.64 J/m² for this one", "Pt₂Si₃ ends, before relaxing and in one cell of its face, in Si, Pt at 0.9 Å, Si at 2.2 Å", "Cu₃Au ends, before relaxing and in one cell of its face, in Cu₃Au, Cu₃Au at 2.2 Å"], "other_endings": ["in the same DFT with Pt₂Si₃ ending in Pt, Si at 0.9 Å, Si at 2.4 Å, which ranks 0.11 J/m² behind: contact potential +0.65 eV and work of separation 2.49 J/m², with a bare work function of 4.40 eV for Pt₂Si₃ and Cu–Pt nearest across (its joined cell's furthest atom, of Cu, moved 0.42 Å)", "in the same DFT with Pt₂Si₃ ending in Si, Pt at 1.4 Å, Si at 2.2 Å, which ranks 0.19 J/m² behind: contact potential +0.89 eV and work of separation 2.38 J/m², with a bare work function of 4.16 eV for Pt₂Si₃ and Cu–Si nearest across (its joined cell's furthest atom, of Si, moved 0.58 Å)", "another pair of endings ties with the first, in this ranking or in the potential's alone, so its values could have come first"], "bonding": "shortest distance across 2.27 Å (Cu–Si, the film's atom first); contacts within 1.17 times their covalent radii and 0.7 Å of both atoms' shortest: Cu–Si 17.3 per nm² at 2.27–2.82 Å, Au–Si 4.3 per nm² at 2.39–2.76 Å, Cu–Pt 10.8 per nm² at 2.72–3.09 Å, Au–Pt 2.2 per nm² at 3.02–3.04 Å", "structure": {"cell_A": [[-1.951, 10.139, 0.0], [-7.805, -6.759, 0.0], [0.0, 0.0, 36.0]], "symbols": "Si Pt Si Pt Si Si Pt Si Pt Si Si Pt Si Pt Si Si Pt Si Pt Si Si Pt Si Pt Si Si Pt Si Pt Si Si Pt Si Pt Si Si Pt Si Pt Si Si Pt Si Pt Si Si Pt Si Pt Si Si Pt Si Pt Si Si Pt Si Pt Si Si Pt Si Pt Si Si Pt Si Pt Si Cu Cu Cu Au Cu Cu Cu Au Cu Cu Cu Au Cu Cu Cu Au Cu Cu Cu Au Cu Cu Cu Au Cu Cu Cu Au Cu Cu Cu Au Cu Cu Cu Au Cu Cu Cu Au Cu Cu Cu Au Cu Cu Cu Au Cu Cu Cu Au Cu Cu Cu Au Cu Cu Cu Au Cu Cu Cu Au Cu Cu Cu Au Cu Cu Cu Au Cu Cu Cu Au Cu Cu Cu Au Cu Cu Cu Au Cu Cu Cu Au Cu Cu Cu Au Cu Cu Cu Au", "substrate_atoms": 70, "positions_from_the_learned_potential_A": [[-3.89, -2.23, 6.52], [-5.85, -1.11, 7.19], [-5.85, -3.36, 8.44], [-5.86, -1.13, 9.91], [-3.91, -2.25, 10.77], [-5.8, -1.1, 12.32], [-3.77, -2.07, 13.16], [-6.12, -3.6, 14.75], [-4.18, -2.67, 15.82], [-5.98, -1.13, 16.56], [-5.85, 1.15, 6.52], [-7.8, 2.27, 7.19], [-7.8, 0.02, 8.44], [-7.81, 2.25, 9.91], [-5.86, 1.13, 10.77], [-7.82, 2.32, 12.27], [-6.0, 1.16, 13.18], [-7.79, -0.05, 14.54], [-5.34, 1.08, 15.87], [-7.6, 1.8, 16.47], [-1.94, 1.15, 6.52], [-3.89, 2.27, 7.19], [-3.9, 0.02, 8.44], [-3.91, 2.25, 9.91], [-1.96, 1.13, 10.77], [-3.96, 2.27, 12.36], [-1.96, 1.17, 13.26], [-3.56, -0.3, 14.93], [-1.38, 0.29, 16.03], [-3.16, 1.79, 16.55], [-3.89, 4.53, 6.52], [-5.85, 5.65, 7.19], [-5.85, 3.4, 8.44], [-5.86, 5.63, 9.91], [-3.91, 4.51, 10.77], [-5.85, 5.75, 12.32], [-3.91, 4.6, 13.21], [-6.02, 3.27, 14.52], [-4.1, 3.87, 15.93], [-6.08, 5.2, 16.5], [-7.8, 4.53, 6.52], [-7.8, -4.49, 7.19], [-7.8, -6.74, 8.44], [-7.81, -4.51, 9.91], [-7.81, 4.51, 10.77], [-7.83, -4.53, 12.3], [-7.78, 4.59, 13.18], [-9.73, 3.31, 14.11], [-8.12, 4.07, 15.91], [-7.9, -4.51, 16.57], [-7.8, -2.23, 6.52], [-1.94, 5.65, 7.19], [-1.95, 3.4, 8.44], [-1.96, 5.63, 9.91], [-7.81, -2.25, 10.77], [-1.92, 5.59, 12.31], [-7.73, -2.3, 13.12], [-2.09, 3.38, 14.46], [-8.04, -2.27, 15.79], [-2.32, 5.34, 16.63], [-1.94, 7.91, 6.52], [-1.94, -1.11, 7.19], [-3.9, 6.78, 8.44], [-1.96, -1.13, 9.91], [-1.96, 7.89, 10.77], [-1.86, -1.06, 12.28], [-1.89, 7.87, 13.13], [-3.98, 6.74, 14.46], [-2.02, 7.56, 15.85], [-4.09, 8.25, 16.76], [-7.32, 1.94, 29.35], [-4.83, 1.07, 29.35], [-5.33, 3.66, 29.35], [-2.9, 2.79, 29.48], [-1.45, 3.07, 27.23], [-3.87, 3.91, 27.23], [-3.38, 1.39, 27.23], [-5.83, 2.22, 27.2], [-4.36, 2.5, 25.05], [-6.81, 3.35, 25.05], [-6.32, 0.81, 25.05], [-8.76, 1.66, 25.06], [-7.3, 1.94, 22.84], [-4.86, 1.11, 22.87], [-5.35, 3.62, 22.87], [-2.9, 2.78, 22.9], [-1.45, 3.07, 20.76], [-3.89, 3.92, 20.77], [-3.38, 1.41, 20.69], [-5.83, 2.23, 20.61], [-4.39, 2.48, 18.44], [-6.87, 3.37, 18.34], [-6.35, 0.77, 18.36], [-3.91, -0.04, 18.56], [-2.44, 0.25, 29.35], [-1.9, 9.52, 29.35], [-0.45, 1.97, 29.35], [-7.78, 4.48, 29.48], [-6.33, 4.76, 27.23], [-6.8, -4.54, 27.23], [-8.26, 3.08, 27.23], [-0.95, 0.54, 27.2], [-7.29, -5.94, 25.05], [-1.93, 1.66, 25.05], [-1.44, -0.88, 25.05], [-3.88, -0.03, 25.06], [-2.42, 0.26, 22.88], [-1.92, 9.54, 22.91], [-0.46, 1.95, 22.91], [-7.78, 4.46, 22.87], [-6.32, 4.75, 20.71], [-6.79, -4.55, 20.72], [-8.26, 3.06, 20.67], [-0.93, 0.54, 20.75], [-7.28, -5.95, 18.45], [-1.9, 1.63, 18.51], [-1.47, -0.88, 18.69], [-8.8, 1.62, 18.57], [-6.35, -3.13, 29.35], [-5.8, 6.14, 29.35], [-4.35, -1.41, 29.35], [-3.87, 7.86, 29.48], [-2.42, 8.14, 27.23], [-2.89, -1.16, 27.23], [-4.36, 6.46, 27.23], [-4.85, -2.84, 27.2], [-3.39, -2.56, 25.05], [-5.83, -1.72, 25.05], [-5.34, -4.26, 25.05], [-7.78, -3.41, 25.06], [-6.31, -3.14, 22.92], [-5.81, 6.14, 22.9], [-4.36, -1.44, 22.91], [-3.88, 7.86, 22.88], [-2.39, 8.13, 20.76], [-2.93, -1.15, 20.74], [-4.35, 6.45, 20.7], [-4.84, -2.87, 20.77], [-3.47, -2.6, 18.52], [-5.9, -1.67, 18.76], [-5.37, -4.29, 18.5], [-4.85, 4.99, 18.59], [-3.42, 5.32, 29.35], [-0.92, 4.45, 29.35], [-1.42, 7.04, 29.35], [-6.8, -0.59, 29.48], [-5.35, -0.31, 27.23], [-7.77, 0.53, 27.23], [-7.29, -1.99, 27.23], [-1.92, 5.6, 27.2], [-8.27, -0.88, 25.05], [-2.9, 6.73, 25.05], [-2.42, 4.19, 25.05], [-4.85, 5.04, 25.06], [-3.38, 5.33, 22.88], [-0.97, 4.49, 22.9], [-1.43, 7.01, 22.86], [-6.8, -0.58, 22.9], [-5.32, -0.29, 20.78], [-7.73, 0.49, 20.65], [-7.3, -2.02, 20.81], [-1.9, 5.61, 20.66], [-8.3, -0.92, 18.2], [-2.96, 6.77, 18.46], [-2.48, 4.08, 18.61], [-7.78, -3.37, 18.66]], "relaxed_positions_A": [[-3.89, -2.23, 6.52], [-5.85, -1.11, 7.19], [-5.85, -3.36, 8.44], [-5.86, -1.13, 9.91], [-3.91, -2.25, 10.77], [-5.8, -1.05, 12.32], [-3.77, -2.03, 13.17], [-6.07, -3.58, 14.74], [-4.14, -2.63, 15.79], [-5.93, -1.18, 16.61], [-5.85, 1.15, 6.52], [-7.8, 2.27, 7.19], [-7.8, 0.02, 8.44], [-7.81, 2.25, 9.91], [-5.86, 1.13, 10.77], [-7.82, 2.38, 12.28], [-6.01, 1.22, 13.18], [-7.68, -0.03, 14.62], [-5.39, 1.02, 15.85], [-7.59, 1.82, 16.53], [-1.94, 1.15, 6.52], [-3.89, 2.27, 7.19], [-3.9, 0.02, 8.44], [-3.91, 2.25, 9.91], [-1.96, 1.13, 10.77], [-3.96, 2.32, 12.37], [-1.95, 1.22, 13.25], [-3.53, -0.25, 14.88], [-1.39, 0.39, 16.04], [-3.25, 1.75, 16.65], [-3.89, 4.53, 6.52], [-5.85, 5.65, 7.19], [-5.85, 3.4, 8.44], [-5.86, 5.63, 9.91], [-3.91, 4.51, 10.77], [-5.84, 5.77, 12.34], [-3.89, 4.64, 13.22], [-6.02, 3.27, 14.58], [-4.08, 3.87, 15.95], [-6.06, 5.27, 16.54], [-7.8, 4.53, 6.52], [-7.8, -4.49, 7.19], [-7.8, -6.74, 8.44], [-7.81, -4.51, 9.91], [-7.81, 4.51, 10.77], [-7.83, -4.44, 12.31], [-7.8, 4.65, 13.18], [-9.71, 3.36, 14.15], [-8.06, 4.09, 15.92], [-7.83, -4.5, 16.61], [-7.8, -2.23, 6.52], [-1.94, 5.65, 7.19], [-1.95, 3.4, 8.44], [-1.96, 5.63, 9.91], [-7.81, -2.25, 10.77], [-1.93, 5.66, 12.33], [-7.74, -2.19, 13.14], [-2.1, 3.39, 14.49], [-7.99, -2.27, 15.81], [-2.28, 5.32, 16.6], [-1.94, 7.91, 6.52], [-1.94, -1.11, 7.19], [-3.9, 6.78, 8.44], [-1.96, -1.13, 9.91], [-1.96, 7.89, 10.77], [-1.88, -1.01, 12.29], [-1.91, 7.95, 13.14], [-3.93, 6.79, 14.41], [-1.99, 7.53, 15.86], [-4.06, 8.32, 16.73], [-7.34, 1.9, 29.42], [-4.84, 1.03, 29.42], [-5.34, 3.62, 29.42], [-2.91, 2.75, 29.56], [-1.46, 3.03, 27.3], [-3.88, 3.87, 27.3], [-3.4, 1.35, 27.3], [-5.84, 2.19, 27.27], [-4.38, 2.47, 25.13], [-6.82, 3.31, 25.13], [-6.33, 0.77, 25.13], [-8.77, 1.62, 25.13], [-7.32, 1.91, 22.9], [-4.88, 1.1, 22.94], [-5.36, 3.59, 22.94], [-2.92, 2.77, 22.97], [-1.48, 3.07, 20.81], [-3.89, 3.92, 20.82], [-3.39, 1.4, 20.78], [-5.85, 2.22, 20.68], [-4.39, 2.5, 18.54], [-6.89, 3.37, 18.41], [-6.35, 0.79, 18.38], [-3.93, -0.03, 18.65], [-2.46, 0.21, 29.42], [-1.91, 9.48, 29.42], [-0.46, 1.93, 29.42], [-7.79, 4.44, 29.56], [-6.34, 4.72, 27.3], [-6.81, -4.58, 27.3], [-8.28, 3.04, 27.3], [-0.96, 0.5, 27.27], [-7.3, -5.98, 25.13], [-1.94, 1.62, 25.13], [-1.45, -0.92, 25.13], [-3.89, -0.07, 25.13], [-2.44, 0.23, 22.95], [-1.94, 9.53, 22.98], [-0.47, 1.93, 22.97], [-7.8, 4.44, 22.93], [-6.32, 4.74, 20.77], [-6.8, -4.55, 20.77], [-8.27, 3.06, 20.71], [-0.94, 0.54, 20.79], [-7.33, -5.98, 18.46], [-1.94, 1.63, 18.58], [-1.49, -0.9, 18.74], [-8.82, 1.6, 18.62], [-6.36, -3.17, 29.42], [-5.82, 6.1, 29.42], [-4.37, -1.45, 29.42], [-3.89, 7.82, 29.56], [-2.44, 8.1, 27.3], [-2.91, -1.2, 27.3], [-4.37, 6.42, 27.3], [-4.86, -2.88, 27.27], [-3.4, -2.6, 25.13], [-5.84, -1.76, 25.13], [-5.36, -4.3, 25.13], [-7.79, -3.45, 25.13], [-6.32, -3.16, 22.98], [-5.83, 6.13, 22.96], [-4.38, -1.47, 22.98], [-3.89, 7.83, 22.95], [-2.39, 8.14, 20.82], [-2.92, -1.16, 20.8], [-4.35, 6.47, 20.72], [-4.84, -2.87, 20.79], [-3.51, -2.58, 18.48], [-5.93, -1.64, 18.84], [-5.41, -4.3, 18.55], [-4.89, 5.0, 18.64], [-3.43, 5.28, 29.42], [-0.94, 4.41, 29.42], [-1.44, 7.0, 29.42], [-6.82, -0.63, 29.56], [-5.36, -0.35, 27.3], [-7.79, 0.49, 27.3], [-7.3, -2.03, 27.3], [-1.94, 5.56, 27.27], [-8.28, -0.91, 25.13], [-2.92, 6.69, 25.13], [-2.43, 4.15, 25.13], [-4.87, 5.0, 25.13], [-3.39, 5.31, 22.92], [-0.98, 4.47, 22.96], [-1.45, 6.99, 22.92], [-6.82, -0.61, 22.98], [-5.32, -0.3, 20.87], [-7.73, 0.47, 20.7], [-7.31, -2.04, 20.89], [-1.91, 5.61, 20.67], [-8.32, -0.92, 18.25], [-2.99, 6.77, 18.46], [-2.5, 4.12, 18.61], [-7.82, -3.37, 18.71]], "largest_force_eV_per_A": 0.03}, "run_times": ["structure search with the learned potential PET-MAD and D3 (166 atoms): 312 s on 16 vCPUs (AMD EPYC).", "r²SCAN+rVV10 relaxation of a slab in our DFT code, 7 runs (70 to 166 atoms): 42 to 735 s each on 16 vCPUs (Intel Xeon).", "r²SCAN+rVV10 single point of a slab in our DFT code, 7 runs (70 to 166 atoms): 66 to 1,427 s each on 16 vCPUs (AMD EPYC, Intel Xeon)."]}